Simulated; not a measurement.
{"formula": "Ti5CoSn3", "space_group": "P6_3/mcm", "property": "magnetic moments under pressure", "method": {"name": "r²SCAN, from cells of slightly less and more volume with the shape and atoms relaxed, at 0 K", "program": "dft", "known_error": "In our tests of r²SCAN on three strongly magnetic metals, the net moment's fall with pressure was within 12% of the measured one in two of them, but three times too small in YFe₂, and in 29 crystals whose d ln m/d ln V was 1 or more, another meta-GGA found no magnetic order in half, and typically differed by a factor of two in the rest."}, "notes": ["The values leave out spin–orbit coupling.", "The remaining notes are on the crystal's structure and ground state.", "r²SCAN puts the magnetic metals Cr, Fe and Co too low in energy beside many of their compounds, so one that has been made can seem unstable, most of all where that element is among its competing phases.", "r²SCAN can give a metal moments that are too large, or that the real one lacks, and can choose the wrong order."], "structure": {"cell": {"a": 8.186, "c": 5.485}, "sites": [["Ti", "4d", "1/3", "2/3", 0], ["Ti", "6g", 0.2552, 0, 0.25], ["Co", "2b", 0, 0, 0], ["Sn", "6g", 0.6095, 0, 0.25]], "relaxed_in": "r²SCAN", "starting_structure": "a calculated one from the Materials Project"}, "values": {"log_moment_slope_with_log_volume": 1.89, "hydrostatic_bulk_modulus_GPa": 121}, "ground_state": {"method": "r²SCAN", "program": "dft", "energy_above_hull_meV_per_atom": 10, "magnetic_order": "ferrimagnetic"}, "notes_on_the_results": {"notes": ["With 2% less and more volume (steps of 0.02 in ln V), and the shape and atoms relaxed, in the same magnetic order, the pressure changes by +2.52 and −2.31 GPa, which is a bulk modulus of 121 GPa. Each 1% of volume changes a by 0.32% and c by 0.36%.", "The integral of the spin density's size, which is 0.39 μB per atom, changes by −3.64% when squeezed and by +3.90% when stretched, so d ln m/d ln V is 1.89. The net moment changes by +0.075 and −0.090 μB per formula unit."]}, "run_times": {"this_property": ["r²SCAN relaxation in a fixed cell, 5 runs (18 atoms, 324 k-points, spin-polarised): from 44 s (2 steps) to 78 s (4 steps) on 16 vCPUs (Intel Xeon), summing to 5.4 min."]}}